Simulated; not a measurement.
{"series": "Ti(CH3CH(CH3)O)4* → Ti(CH3CH(CH2)O)(CH3CH(CH3)O)3* + H*, on the clean faces of conductors", "what_changes": "the face", "about": "These values are gathered from the members' own records, and the series may have further members that aren't given here. A pair of members is compared in the methods that have both. The methods disagree on it if two put it in opposite orders, each by more than any stated margin, and it's otherwise too close to tell if one is within that margin. Signs are counted likewise. A percentage is null where the mean size is within the margin. Agreement between methods doesn't show that they're right.", "quantities": [{"quantity": "the reaction's energy, in eV", "methods_and_checks": ["Plane-wave PAW DFT. rev-vdW-DF2 made the structures and vibrations, from starts that learned potentials proposed, and r²SCAN+rVV10, optB88-vdW and RPBE are single points on those structures. optB88-vdW is close kin to rev-vdW-DF2, so their agreement shows little, and RPBE has no dispersion, so it binds large fragments too weakly. A star marks what is adsorbed. Each fragment is alone in its cell on a clean face, where a film that grows is crowded and rough. Energies are electronic, with no zero-point energy unless they say so. Against 9 binding energies of H, O and small molecules on Ru, Rh and Ir, derived from measurements, the mean absolute error was 0.33 eV (29% of the mean size) in rev-vdW-DF2, 0.49 (43%) in r²SCAN+rVV10, 0.33 (29%) in optB88-vdW and 0.29 (25%) in RPBE. In rev-vdW-DF2, all of them were too strong. RPBE's error is mostly that of NH₃ and two alkanes, which it binds too weakly or not at all. In rev-vdW-DF2, 7 differences between them of over 0.2 eV (0.61 on average) were 25% off, and 100% had the right sign. So rev-vdW-DF2 missed our pass mark (0.2 eV and 25%, with differences under 50% off and 85% right in sign). Trends between faces are barely tested. No measured case had a halogen, a precursor or a large ligand, or was on Mo or a compound. In all 26 whole reactions that were checked against tabulated enthalpies (of metal halides, carbonyls and RuO₄), all four methods put the way from the gaseous precursor to the film too far uphill, by a mean 1.6 to 1.9 eV a molecule (47% to 57% of the mean size). Their spread doesn't show this error, and how it's shared among the steps is unknown."], "members": [{"member": "C54-TiSi₂(131)", "rev-vdW-DF2": 0.16, "r²SCAN+rVV10": 0.14, "optB88-vdW": 0.27, "RPBE": 0.59}, {"member": "Ti₅Si₃(0001)", "note": "Ti(CH3CH(CH3)O)4* has no spin in r²SCAN+rVV10, which would make the slab a stronger magnet. Its energy includes rev-vdW-DF2's change with spin less the clean slab's, of 0.00 eV. Ti(CH3CH(CH2)O)(CH3CH(CH3)O)3* has no spin in r²SCAN+rVV10, which would make the slab a stronger magnet. Its energy includes rev-vdW-DF2's change with spin less the clean slab's, of -0.01 eV. Ti(CH3CH(CH2)O)(CH3CH(CH3)O)3* had the program's warning on its electronic state: changed order, unconfirmed state. H* has no spin in r²SCAN+rVV10, which would make the slab a stronger magnet. Its energy includes rev-vdW-DF2's change with spin less the clean slab's, of -0.03 eV. H* had the program's warning on its electronic state: changed order, unconfirmed state.", "rev-vdW-DF2": -1.28, "r²SCAN+rVV10": -1.31, "optB88-vdW": -1.2, "RPBE": -0.53}], "agreement": {"margin": 0.05, "all methods but RPBE": {"on_each_member's_sign": {"agree": 2, "disagree": 0}, "on_each_pair's_order": {"agree": 1, "disagree": 0}}, "all methods": {"on_each_member's_sign": {"agree": 2, "disagree": 0}, "on_each_pair's_order": {"agree": 1, "disagree": 0}}, "r²SCAN+rVV10 against rev-vdW-DF2": {"on_each_member's_sign": {"agree": 2, "disagree": 0}, "on_each_pair's_order": {"agree": 1, "disagree": 0}, "mean_difference": -0.025, "mean_absolute_difference_as_percent_of_the_mean_size": 3.5, "mean_absolute_difference_in_changes_between_members_as_percent_of_their_mean_size": 0.7}, "optB88-vdW against rev-vdW-DF2": {"on_each_member's_sign": {"agree": 2, "disagree": 0}, "on_each_pair's_order": {"agree": 1, "disagree": 0}, "mean_difference": 0.095, "mean_absolute_difference_as_percent_of_the_mean_size": 13.2, "mean_absolute_difference_in_changes_between_members_as_percent_of_their_mean_size": 2.1}, "RPBE against rev-vdW-DF2": {"on_each_member's_sign": {"agree": 2, "disagree": 0}, "on_each_pair's_order": {"agree": 1, "disagree": 0}, "mean_difference": 0.59, "mean_absolute_difference_as_percent_of_the_mean_size": 81.9, "mean_absolute_difference_in_changes_between_members_as_percent_of_their_mean_size": 22.2}}}, {"quantity": "the barrier, as the rise from the reactants to the highest of them, the top and the products, in eV", "methods_and_checks": ["Plane-wave PAW DFT. rev-vdW-DF2 made the structures and vibrations, from starts that learned potentials proposed, and r²SCAN+rVV10, optB88-vdW and RPBE are single points on those structures. optB88-vdW is close kin to rev-vdW-DF2, so their agreement shows little, and RPBE has no dispersion, so it binds large fragments too weakly. A star marks what is adsorbed. Each fragment is alone in its cell on a clean face, where a film that grows is crowded and rough. Energies are electronic, with no zero-point energy unless they say so. Against 15 barriers of small molecules on Ru, Rh, Ir and NiAl, derived from measurements (three are those of functionals that match molecular beams, one of them RPBE), the mean absolute error was 0.41 eV (46% of the mean size) in rev-vdW-DF2, 0.50 (55%) in r²SCAN+rVV10, 0.35 (39%) in optB88-vdW and 0.16 (18%) in RPBE. On average rev-vdW-DF2 put the 7 from the gas 0.56 eV (77%) too low, the 5 splittings on the surface 0.29 eV (31%) too low and the 3 recombinations 0.28 eV (22%) too high. In rev-vdW-DF2, 29 differences between them of over 0.2 eV (0.87 on average) were 58% off, and 86% had the right sign. So rev-vdW-DF2 missed our pass mark (0.2 eV and 25%, with differences under 50% off and 85% right in sign). RPBE met it. Trends between faces are barely tested. No measured case had a halogen, a precursor or a large ligand, or was on Mo or a silicide. In all 26 whole reactions that were checked against tabulated enthalpies (of metal halides, carbonyls and RuO₄), all four methods put the way from the gaseous precursor to the film too far uphill, by a mean 1.6 to 1.9 eV a molecule (47% to 57% of the mean size). Their spread doesn't show this error, and how it's shared among the steps is unknown."], "members": [{"member": "C54-TiSi₂(131)", "rev-vdW-DF2": 1.36, "r²SCAN+rVV10": 1.42, "optB88-vdW": 1.48, "RPBE": 1.8}, {"member": "Ti₅Si₃(0001)", "note": "Ti(CH3CH(CH3)O)4* has no spin in r²SCAN+rVV10, which would make the slab a stronger magnet. Its energy includes rev-vdW-DF2's change with spin less the clean slab's, of 0.00 eV. Ti(CH3CH(CH2)O)(CH3CH(CH3)O)3* has no spin in r²SCAN+rVV10, which would make the slab a stronger magnet. Its energy includes rev-vdW-DF2's change with spin less the clean slab's, of -0.01 eV. Ti(CH3CH(CH2)O)(CH3CH(CH3)O)3* had the program's warning on its electronic state: changed order, unconfirmed state. H* has no spin in r²SCAN+rVV10, which would make the slab a stronger magnet. Its energy includes rev-vdW-DF2's change with spin less the clean slab's, of -0.03 eV. H* had the program's warning on its electronic state: changed order, unconfirmed state. The top has no spin in r²SCAN+rVV10, which would make the slab a stronger magnet. Its energy includes rev-vdW-DF2's change with spin less the clean slab's, of -0.01 eV. The top had the program's warning on its electronic state: unconfirmed state.", "rev-vdW-DF2": 0.82, "r²SCAN+rVV10": 0.89, "optB88-vdW": 0.88, "RPBE": 1.31}], "agreement": {"margin": 0.05, "all methods but RPBE": {"on_each_member's_sign": {"agree": 2, "disagree": 0}, "on_each_pair's_order": {"agree": 1, "disagree": 0}}, "all methods": {"on_each_member's_sign": {"agree": 2, "disagree": 0}, "on_each_pair's_order": {"agree": 1, "disagree": 0}}, "r²SCAN+rVV10 against rev-vdW-DF2": {"on_each_member's_sign": {"agree": 2, "disagree": 0}, "on_each_pair's_order": {"agree": 1, "disagree": 0}, "mean_difference": 0.065, "mean_absolute_difference_as_percent_of_the_mean_size": 6.0, "mean_absolute_difference_in_changes_between_members_as_percent_of_their_mean_size": 1.9}, "optB88-vdW against rev-vdW-DF2": {"on_each_member's_sign": {"agree": 2, "disagree": 0}, "on_each_pair's_order": {"agree": 1, "disagree": 0}, "mean_difference": 0.09, "mean_absolute_difference_as_percent_of_the_mean_size": 8.3, "mean_absolute_difference_in_changes_between_members_as_percent_of_their_mean_size": 11.1}, "RPBE against rev-vdW-DF2": {"on_each_member's_sign": {"agree": 2, "disagree": 0}, "on_each_pair's_order": {"agree": 1, "disagree": 0}, "mean_difference": 0.465, "mean_absolute_difference_as_percent_of_the_mean_size": 42.7, "mean_absolute_difference_in_changes_between_members_as_percent_of_their_mean_size": 9.3}}}]}